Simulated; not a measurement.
{"formula": "NdPt3", "space_group": "Pm-3m", "property": "orbital make-up of the electronic states", "method": {"name": "r²SCAN, with Löwdin's projections of the states", "program": "our DFT code", "known_error": "In our tests on 61 crystals, our DFT code and VASP agreed within 0.05 eV on a centre and 1 point on a share nine times in ten, but another choice of orbitals often changes a share by 10 to 60% of itself, and typically moves a centre by 0.1 eV, or by 0.3 for an early metal's d and 0.7 for a metal's p."}, "notes": ["Our DFT code projects the states on free atoms' orbitals, made orthogonal by Löwdin's method, and our own script averages over energy, so counts and shares are approximate.", "A shell's centre is the mean energy of the middle 80% of its filled states, over all its element's atoms, and its marks are the means around their 10% and 90% points. Its count includes its share of the bonds, so a formally empty shell has one too.", "Energies are from the Fermi level, and states are counted down to −12 eV, or −17 for Nd 5d. A shell may have gaps between its marks, so its centre is a mean and needn't be a level. Weight in a distant band can pull a mark far out, and the centre too.", "Densities of states are of both spins, and are converged to about 5%, except beside narrow peaks and in dips. Those at the Fermi level are averaged over about 0.1 eV, so beside a steep edge they take in its tail.", "The rest of the states lies in shells that aren't named, such as most elements' outer s, or in no orbital, as between the atoms. Most metals' empty p shells aren't projected on, so their neighbours' counts and shares take in part of that weight.", "The d shell of Nd is wide enough to take in part of the neighbours' states, so its weight in the filled states and at the Fermi level can be too high.", "These states are calculated without spin–orbit coupling, which would split Pt 5d.", "The remaining notes are on the crystal's structure and ground state.", "A real form can lie above another if it is made at high pressure or temperature. DFT can also misrank two forms, as r²SCAN puts rutile above anatase, and hcp Co above bcc.", "Nd is calculated as trivalent, with its 4f electrons held in the core, so their moment and levels are left out. Its PAW file is pslibrary's, regenerated with an added f projector that was set by agreement with VASP.", "The ground state's values with spin–orbit coupling are our DFT code's without it, plus the changes that VASP finds in r²SCAN, since our DFT code can't add it with our PAW files that hold 4f electrons in the core."], "caution": "The crystal's structure or ground state is in some doubt; see the notes after the results.", "structure": {"cell": {"a": 4.175}, "sites": [["Nd", "1a", 0, 0, 0], ["Pt", "3c", 0, 0.5, 0.5]], "relaxed_in": "r²SCAN", "starting_structure": "a measured one from the Crystallography Open Database"}, "values": {"filled_shells": {"Nd 5d": {"electrons_per_atom": 2.3, "centre_eV": -3.38, "lower_mark_eV": -5.3, "upper_mark_eV": -0.8}, "Pt 5d": {"electrons_per_atom": 9.0, "centre_eV": -2.78, "lower_mark_eV": -4.7, "upper_mark_eV": -1.0}}, "states_at_the_fermi_level_per_eV_per_atom": 0.66, "mean_states_per_eV_per_atom_in_ranges_from_the_fermi_level": {"−1.5 to 0 eV": 0.91, "−0.3 to 0 eV": 0.92, "0 to 0.3 eV": 0.47, "0 to 1.5 eV": 0.15}, "shares_at_the_fermi_level_percent": {"Pt 5d": 77, "Nd 5d": 10, "the rest": 13}, "states_at_the_fermi_level_per_eV_per_atom_of_its_element": {"Nd 5d": 0.26, "Pt 5d": 0.68}}, "ground_state": {"method": "r²SCAN", "program": "our DFT code", "energy_above_hull_meV_per_atom": 77, "magnetic_order_without_4f_moments": "none"}, "notes_on_the_results": {"notes": ["Within 1.5 eV of the Fermi level the density of states, per eV and atom and averaged over about 0.1 eV, is highest (1.23) at the lower end of that range. Within 1.5 eV of the Fermi level it is lowest (0.034) at the upper end of that range.", "The remaining notes are on the crystal's structure and ground state.", "Its volume ends 9% larger than in the measured structure from which it began, which is beyond the usual error.", "The crystal lies 77 meV per atom above another structure of this formula, one built by analogy with a form of NdNi₃, in space group R-3m."]}, "run_times": {"this_property": ["Our DFT code, r²SCAN single point with density of states (4 atoms, 9×9×9 k-mesh, 16×16×16 k-mesh for the density of states): 12 s on 4 vCPUs (AMD EPYC)."]}}